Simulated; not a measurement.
{"formula": "LaPdAl6", "space_group": "P4/mmm", "property": "relaxed structure and formation energy", "method": {"name": "r²SCAN", "program": "dft", "known_error": "On alloys and other crystals with few anions or none in our tests, it missed measured formation enthalpies by 0.05 eV per atom and volumes by 1.5% on average. Its competing phases and elements may have used one too. Put on one zero, their energies agreed within 0.13 meV per atom in nine of ten, but about one magnetic run in fifty ended in another state."}, "notes": ["A learned potential took the relaxation's first steps, and DFT finished it. No distortion of lower symmetry was looked for, except any that an order of spins or orbitals brings, so the crystal may be unstable against one.", "The hull is built from a list of measured and predicted phases of these elements, in the same method. Most of those were relaxed by a learned potential and then loosely by DFT, which in a few left the potential's cell as it was.", "In our tests the cohesive energies of 22 transition metals missed by 0.4 eV per atom on average, and a compound carries its elements' errors in proportion.", "The states at the Fermi level are averaged over about 0.1 eV.", "A label such as Al1 counts that element's sites, in the structure's order.", "The formation energy is relative to double hcp La, fcc Pd (ferromagnetic in r²SCAN, unlike the real metal; the moments lower that metal by about 10 meV per Pd atom) and fcc Al.", "Our list of phases has no other structure of this formula, so none was compared."], "values": {"formation_energy_eV_per_atom": -0.542, "energy_above_hull_meV_per_atom": 0, "cohesive_energy_eV_per_atom": 4.24, "band_gap_eV": 0.0, "states_at_fermi_level_per_eV_per_atom": 0.24, "unenhanced_sommerfeld_coefficient_mJ_per_K2_per_mol_of_atoms": 0.56, "density_g_per_cm3": 4.33, "volume_Å3_per_atom": 19.5, "magnetic_order": "none", "dimensions_of_bonding": 3, "is_polar": false, "nearest_neighbours_Å": {"Al–Al": 2.51, "Pd–Al": 2.56, "La–Al": 3.31}, "neighbours": {"La": "16 Al (8 at 3.31 and 8 at 3.53 Å)", "Pd": "8 Al at 2.56 Å [cube]", "Al1": "5 Al (1 at 2.51 and 4 at 2.65 Å) and 4 La at 3.31 Å", "Al2": "2 Pd at 2.56 Å, 7 Al (2 at 2.65, 1 at 2.75 and 4 at 3.06 Å) and 2 La at 3.53 Å"}, "lowest_mixture_of_other_formulas": [{"formula": "La2PdAl10", "space_group": "I4/mmm", "share_of_atoms": 0.542, "formation_energy_eV_per_atom": -0.482, "structure_is_by_analogy": true}, {"formula": "LaPd2Al8", "space_group": "C2/m", "share_of_atoms": 0.458, "formation_energy_eV_per_atom": -0.589, "structure_is_by_analogy": true}], "energy_above_that_mixture_meV_per_atom": -11}, "structure": {"cell": {"a": 4.326, "c": 8.338}, "sites": [["La", "1a", 0, 0, 0], ["Pd", "1b", 0, 0, 0.5], ["Al", "2h", 0.5, 0.5, 0.1505], ["Al", "4i", 0, 0.5, 0.3349]], "relaxed_in": "r²SCAN", "before_relaxation": {"source": "a calculated one from the Alexandria database", "space_group": "P4/mmm", "cell": {"a": 4.341, "c": 8.357}, "sites": [["La", "1a", 0, 0, 0], ["Pd", "1b", 0, 0, 0.5], ["Al", "2h", 0.5, 0.5, 0.1497], ["Al", "4i", 0, 0.5, 0.3333]]}}, "notes_on_the_results": {"notes": ["The relaxed crystal is itself among the listed phases, one built by analogy with a form of CePdAl₆.", "No moments survive from a start with parallel spins."]}, "run_times": {"relaxation_and_ground_state": ["The learned potential PET-MAD, first guess at the structure, which DFT may not use (8 atoms): 12 s on 4 vCPUs (AMD EPYC).", "r²SCAN single point, 4 runs (8 atoms): from 7 s (192 k-points, light settings) to 13 s (512 k-points) on 4 vCPUs (AMD EPYC), summing to 40 s.", "r²SCAN relaxation (8 atoms, 216 k-points, 5 steps): 11 s on 4 vCPUs (AMD EPYC).", "r²SCAN relaxation (8 atoms, 512 k-points, 4 steps): 10 s on 16 vCPUs (AMD EPYC).", "r²SCAN single point with band energies (8 atoms, 294 k-points, bands at 148 k-points): 13 s on 4 vCPUs (AMD EPYC).", "Together these used 7.7 vCPU-minutes."]}}